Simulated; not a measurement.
{"formula": "HgS", "space_group": "P3_221", "property": "point defect", "of": {"defect": "Hg on S's site"}, "method": {"name": "r²SCAN+rVV10 supercell at one k-point, searched from several starting structures in PBEsol, corrected for its size, and set against HSE06's band edges, with the energies of the states that are stable or nearly so from a larger supercell of 144 atoms", "program": "VASP 6.6.1, with our DFT code for the band edges and the permittivity, and pydefect 0.10.1 for the correction", "known_error": "This sort of defect wasn't checked systematically, but donors' levels deeper than 0.1 eV were 0.4 eV from measured ones on average, and anion vacancies' 0.6 eV; formation energies were 0.5 eV off for Schottky and Frenkel pairs, nearly all in halides, and a like calculation of neutral oxygen vacancies was 0.8 eV off; those tests had no larger supercell."}, "notes": ["Charges from +2 to −4 were calculated, in a supercell of 54 atoms whose images lie 12.0 Å apart. There, at one mean-value k-point, away from Γ, VASP relaxed 39 defect structures with PBEsol, and then, with r²SCAN+rVV10, the best at each charge that the defect held. A relaxation stops, often at its first step in the second functional, once it is predicted to gain under 4 meV more in the first or 8 meV in the second, and that gain is counted. One that runs out of steps may have up to 50 meV left. The size correction (after Kumagai and Oba) uses a static permittivity of 15 to 21 by axis.", "The remaining notes are on the crystal's structure and ground state.", "The gap in r²SCAN+rVV10 is typically 20 to 30% too narrow, by our tests."], "caution": "Some of these results are doubtful; see the notes after them.", "structure": {"cell": {"a": 4.161, "c": 9.534}, "sites": [["Hg", "3a", 0.2768, 0, "2/3"], ["S", "3b", 0.5076, 0, "1/6"]], "relaxed_in": "r²SCAN+rVV10", "starting_structure": "a measured one from the Crystallography Open Database"}, "values": {"host_band_gap_eV": 2.21, "stable_charges": [2, 0, -1, -2], "further_charges_may_be_stable": true, "transition_levels": [{"charges": "+2/0", "above_valence_band_eV": 1.07, "below_conduction_band_eV": 1.14}, {"charges": "0/-1", "above_valence_band_eV": 1.96, "below_conduction_band_eV": 0.25}, {"charges": "-1/-2", "above_valence_band_eV": 2.09, "below_conduction_band_eV": 0.12}], "formation_energy_with_fermi_level_at_valence_band_top_eV": {"+2": -0.84, "+1": 0.23, "0": 1.3, "-1": 3.26, "-2": 5.35, "-3": 7.71, "-4": 9.95}, "formation_energy_with_fermi_level_in_mid_gap_eV": 1.3, "growth_for_these_energies": {"favours_the_defect": "most", "chemical_potentials_from_elements_at_0_K_eV": {"Hg": 0.0, "S": -0.48}, "in_equilibrium_with": ["elemental Hg"]}, "opposite_growth": {"chemical_potentials_from_elements_at_0_K_eV": {"Hg": -0.48, "S": 0.0}, "in_equilibrium_with": ["elemental S"], "adds_to_formation_energy_eV": 0.97}, "unpaired_electrons": {"+2": 0, "0": 0, "-1": 1, "-2": 0}, "capture_of_a_carrier": {"charge_before": 2, "captures": "electron", "zero_phonon_line_eV": 1.14, "relaxation_energy_eV": 0.5, "mean_phonon_energy_meV": 13, "huang_rhys_factor": 37.9, "classical_barrier_to_nonradiative_capture_eV": 0.2, "emission_peak_if_radiative_eV": 0.63, "emission_width_at_300_K_eV": 0.38}}, "ground_state": {"method": "r²SCAN+rVV10", "program": "our DFT code", "energy_above_hull_meV_per_atom": 0, "magnetic_order": "none"}, "notes_on_the_results": {"notes": ["Aligned by the mean electrostatic potential, HSE06's valence-band top lies 0.36 eV below r²SCAN+rVV10's, and its conduction-band bottom 0.20 eV above r²SCAN+rVV10's, whose gap is 1.65 eV with the supercell's settings. These values leave out spin–orbit coupling, which narrows the ground state's gap by 0.02 eV. Unless it is said below, a deep level stays put while those edges move, so its depth changes by that edge's shift.", "With r²SCAN+rVV10, VASP also relaxed the states that are stable or nearly so in a larger supercell, of 144 atoms whose images lie 15.7 Å apart, and corrected them likewise. That changed their energies by +0.21 eV at +2, +0.07 eV at +1, −0.14 eV at 0, −0.20 eV at −1, −0.11 eV at −2, −0.20 eV at −3 and −0.13 eV at −4. The results include those changes, while the structures, the relaxation that follows a capture and any other state's energy are the first cell's. Counting from the valence-band top, the first cell alone gave (+2/+1) at 1.22 eV; (+1/0) at 1.28 eV; (0/−2) at 2.01 eV. A still larger cell might move the formation energy by up to as much again, either way.", "The level (+2/0) takes more than one electron at once, but there the charge +1 lies 0.00 eV higher, so near that a negative U isn't shown.", "At a charge of −2, it has 4 Hg at 2.62 to 3.20 Å, where S had 3 Hg at 2.39 to 3.28 Å, and one Hg atom has moved 0.9 Å off its site. At a charge of −1, with one unpaired electron and 51% of the atoms' spin on two Hg and two S, it has 6 Hg at 2.71 to 3.24 Å, where S had 4 Hg at 2.39 to 3.11 Å, and lies 0.3 Å off the site. At a charge of 0, it has 2 Hg at 2.63 Å, where S had 2 Hg at 2.39 Å. At a charge of +2, it has 6 Hg at 2.91 to 3.49 Å, where S had 6 Hg at 2.39 to 3.28 Å, and lies 0.3 Å off the site, and 2 Hg atoms have moved 0.9 Å away from the defect's site.", "At a charge of −4 it or the atoms near it can rearrange, but the best such structure that was found misses being stable by 0.17 eV where it comes nearest: it has 6 Hg at 2.66 to 3.23 Å, where S had 3 Hg at 2.39 to 3.28 Å, and 2 Hg atoms have moved 0.6 to 0.7 Å off their sites.", "At a charge of +2 the defect can capture an electron from the conduction-band bottom, which frees 1.14 eV. The atoms then move, by 7.7 amu^½ Å in mass-weighted distance, and give 0.50 eV to phonons, so the emission peaks at 0.63 eV. Of that relaxation, 0.11 eV is the correction for the cell's size, mostly for the ions' polarisation beyond it. The motion and its forces are only those within the cell. By the forces that set off that motion, the phonons' mean energy is 13 meV, and so the Huang–Rhys factor is 38. That makes the band 0.19 eV wide at half its height in the cold, and 0.38 eV at 300 K. The two states' parabolas cross 0.20 eV up, which is the classical barrier to capture without light. Any error in HSE06's gap passes into these energies. This capture is at the level (+2/+1), 1.07 eV above the valence-band top and 1.14 eV below the conduction-band bottom. That isn't among the levels above, since the state at a charge of +1 misses being stable by 0.00 eV where it comes nearest. In that state, with one unpaired electron and 63% of the atoms' spin on three Hg and two S, it has 3 Hg at 2.71 to 3.27 Å, where S had 3 Hg at 2.39 to 3.11 Å, and lies 0.3 Å off the site, and 2 Hg atoms have moved 0.6 to 0.7 Å away from the defect's site. Stiff modes rule the phonons' mean energy, so the Huang–Rhys factor is a lower bound. In our tests in GaN, this method's emission peaks were 0.15 to 0.9 eV too low.", "That near the conduction-band bottom, and at so high a charge, (−1/−2) may not lie in the gap at all, given the error of the correction for the cell's size.", "With the Fermi level less than 0.42 eV above the valence-band top its energy is below zero, so it would form until it had pushed the Fermi level back.", "At a charge of −3, where it isn't stable, the last carriers may be the band's own, which only so small a cell holds near the defect. The level (−1/−2) lies inside r²SCAN's own conduction band, and would leave the gap if it moved with that edge to HSE06's. The charge −1 is stable by only 0.06 eV, which is within this method's error, so it may not be stable at all. Only the nearest neighbours are listed, so longer bonds may be left out."]}, "run_times": {"this_property": ["Our DFT code, r²SCAN single point, 2 runs (6 atoms): 6 s (72 k-points) and 11 s (300 k-points) on 4 vCPUs (AMD EPYC).", "Our DFT code, r²SCAN single point with band energies, 4 runs (6 atoms): from 6 s (72 k-points, bands at 12 k-points) to 11 s (72 k-points, bands at 69 k-points) on 4 vCPUs (AMD EPYC), summing to 30 s.", "Our DFT code, HSE06 single point with band energies (6 atoms, 72 k-points, bands at 2 k-points): 20 s on 16 vCPUs (AMD EPYC).", "Our DFT code, r²SCAN DFPT Γ-point phonons, permittivity and Born charges with their ground state (6 atoms, 144 k-points, further k-points of its own for the field's response): 19 s on 16 vCPUs (AMD EPYC).", "pydefect, finite-size charge corrections, 44 runs: 2 to 3 s each on 4 vCPUs, summing to 94 s.", "Its runs, timed or not, include those on the perfect crystal, and any on an element, but not those behind its hull of competing phases."]}}